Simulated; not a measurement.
{"formula": "Li2SrGeS4", "space_group": "I-42m", "property": "point defect", "of": {"defect": "La on Sr's site"}, "method": {"name": "DD-RSH-CAM supercell at one k-point, with the atoms held where r²SCAN left them after a search in PBEsol, and corrected for its size", "program": "VASP 6.6.1, with our DFT code for the band gap and the permittivities, and pydefect 0.10.1 for the correction", "known_error": "Seventeen donors' levels were 0.19 eV from measured ones on average, but the six deeper than 0.1 eV were 0.4 off and the worst 1.7."}, "notes": ["Charges from +1 to −1 were calculated, in a supercell of 48 atoms whose images lie 10.2 Å apart. There, at one mean-value k-point, away from Γ, VASP relaxed eleven defect structures with PBEsol, and then, with r²SCAN, the best at each charge that the defect held. A relaxation stops, often at its first step in the second functional, once it is predicted to gain under 4 meV more in the first or 8 meV in the second, and that gain is counted. One that runs out of steps may have up to 50 meV left. The size correction (after Kumagai and Oba) uses a static permittivity of 8.7 to 9.9 by axis.", "VASP then ran DD-RSH-CAM on four of the defect's structures and on the perfect cell, with the atoms held. Those are the states that were stable in r²SCAN or might become so, with any other spin that lay lowest in PBEsol but that neither of the two could hold, and the hybrid hasn't tested any other charge. The valence-band top is the perfect cell's highest level, moved by r²SCAN's step from its k-point to the true top, and the gap of 4.1 eV is DD-RSH-CAM's by our DFT code. DD-RSH-CAM's share of exact exchange falls from 100% at short range to 22% at long range, which is the inverse of the crystal's electronic permittivity, and is half way between at 0.4 Å.", "This La has its usual valence at a charge of +1, so at −1 the last electrons may be trapped on the host's atoms beside it. Only the nearest neighbours are listed, so longer bonds may be left out.", "The remaining notes are on the crystal's structure and ground state.", "The gap in r²SCAN is typically 20 to 30% too narrow, by our tests."], "caution": "Some of these results are doubtful; see the notes after them.", "structure": {"cell": {"a": 6.56, "c": 7.822}, "sites": [["Li", "4d", 0, 0.5, 0.25], ["Sr", "2a", 0, 0, 0], ["Ge", "2b", 0, 0, 0.5], ["S", "8i", 0.1959, 0.1959, 0.3379]], "relaxed_in": "r²SCAN", "starting_structure": "a measured one from the Crystallography Open Database"}, "values": {"host_band_gap_eV": 4.13, "stable_charges": null, "transition_levels": [{"charges": "+1/-1", "above_valence_band_eV": null, "below_conduction_band_eV": null}]}, "ground_state": {"method": "r²SCAN", "program": "our DFT code", "energy_above_hull_meV_per_atom": 0, "magnetic_order": "none"}, "notes_on_the_results": {"notes": ["As the Fermi level rises through the gap, the defect's charge seems to go from +1 to −1. (+1/−1) isn't settled: at a charge of 0, the study in r²SCAN, with self-interaction taken out, traps its electron, and the hybrid binds it less than that study does, and by under 0.6 eV if at all, on a structure from that study. Whatever that state's energy, the charges +1 and −1 cross 3.79 eV above the valence-band top and 0.34 eV below the conduction-band bottom, so the donor level is at least that deep. The charge of −1 may not be stable at all, since the state at a charge of 0 may lie lower.", "Counting from the valence-band top, the study from r²SCAN's energies, in HSE06's gap of 3.2 eV, has (+1/0) at 2.82 eV. That puts (+1/0) 0.42 eV below HSE06's conduction-band bottom. That study's energy at a charge of 0 isn't plain r²SCAN's, whose self-interaction tends to spread a carrier. The trapped electron's energy is taken from its orbital, as calculated in the same structure without that carrier. Not all of that study's levels are settled.", "At a charge of +1, it has 8 S at 3.03 to 3.12 Å, where Sr had 8 S at 3.09 to 3.21 Å. At a charge of −1, it has 8 S at 2.60 to 3.26 Å, where Sr had 8 S at 3.09 to 3.21 Å.", "With self-interaction taken out, the study in r²SCAN traps an electron 0.42 eV from the conduction-band bottom, at a charge of 0. Methods can differ by half an eV or more on such a carrier, even on one structure.", "Where La has a partly filled d or f shell, its levels are less sure, since its structures and spins come from semilocal functionals, and a hybrid too can misplace such a shell. At a charge of −1 the extra electrons spread widely from each of the search's usual starting structures that settled in PBEsol, whose conduction band lies too low. So four distorted starting structures were relaxed again at a k-point where that band lies 0.48 eV higher. The lowest structure that kept those electrons localised was relaxed in r²SCAN at the usual k-point, and kept them there too.", "These further numbers aren't settled. A state at a charge of 0 isn't counted, since a carrier is bound less than in r²SCAN with its self-interaction taken out. If it is counted, then by DD-RSH-CAM's own states, at +1, 0 and −1, the metastable (+1/0) lies 0.21 eV below the conduction-band bottom.", "No starting structure put a second electron into the first one's distortion, so a state with two may lie lower than any here, which would deepen its level or add one."]}, "run_times": {"this_property": ["Our DFT code, r²SCAN DFPT permittivity and Born charges with their ground state (8 atoms, 5×5×5 k-mesh, further k-points of its own for the field's response): 10 s on 16 vCPUs (AMD EPYC).", "Our DFT code, RPA@r²SCAN dielectric matrix at one q-point with its ground state (8 atoms, 4 k-points, 702 empty bands, 150 eV screening cutoff): 6 s on 16 vCPUs (AMD EPYC).", "Our DFT code, DD-RSH-CAM single point (8 atoms, 75 k-points): 14 s on 16 vCPUs (AMD EPYC).", "Our DFT code, DD-RSH-CAM's screened stand-in single point with band energies (8 atoms, 75 k-points, bands at 3 k-points): 24 s on 16 vCPUs (AMD EPYC).", "Our DFT code, r²SCAN single point (8 atoms, 75 k-points): 6 s on 4 vCPUs (Intel Xeon).", "Our DFT code, HSE06 single point with band energies (8 atoms, 75 k-points, bands at 3 k-points): 24 s on 16 vCPUs (AMD EPYC).", "Our DFT code, r²SCAN single point with band energies (8 atoms, 5×5×5 k-mesh, bands at 4 k-points): 5 s on 4 vCPUs (Intel Xeon).", "Our DFT code, r²SCAN DFPT Γ-point phonons, permittivity and Born charges with their ground state (8 atoms, 5×5×5 k-mesh, further k-points of its own for the field's response): 18 s on 16 vCPUs (AMD EPYC).", "pydefect, finite-size charge corrections, 19 runs: 1 to 3 s each on 4 vCPUs (AMD EPYC), summing to 41 s.", "Its runs, timed or not, include those on the perfect crystal, and the semilocal search for the defect's structures."]}}